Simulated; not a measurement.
{"material": "amorphous Al₀.₆Nb₀.₄O₁.₉ on 4H-SiC", "family": "amorphous insulators on GaN and silicon carbide", "design": {"channel": "4H-SiC", "host": "Al", "guest": "Nb", "share": 0.4, "nitrogen": 0}, "what": "one periodic stack of amorphous Al₀.₆Nb₀.₄O₁.₉ and 4H-SiC(0001), with two interfaces", "formula": "Al22Nb14C120H24O80Si120", "method": "Quenched from the melt with the learned potential PET-MAD, and partly relaxed in r²SCAN with the channel's inner planes held. The barriers use this stack's line-up, HSE06 edges for the channel, and dielectric-dependent PBE0 edges for the vibrating glass. The channel is two mirrored halves, whose backs are capped with hydrogen and face each other across a gap.", "check_against_measurements": {"summary": "Barriers for holes were compared with 18 photoemission values from three groups, mostly of simple oxides on GaN. A change of insulator within one group's values was 0.63 eV off, against 1.03 eV for predicting no change, but among the metal oxides alone it was hardly better than predicting no change. Barriers for electrons failed the same check (1.6 eV off, no better than no change), and oxynitrides, the interface's own dipole and the other properties are unchecked.", "properties": {"barrier for holes": {"bar": "missed, with an error in a change of 0.63 eV, where 0.5 was allowed and predicting no change gives 1.03", "least_change_taken_as_resolved": "0.65 eV"}}, "failed": {"barrier for electrons": "an error in a change of 1.63 eV, against a bar of 0.50 and 1.60 for predicting no change"}}, "known_limit": "Against 12 measured cases on GaN and SiC, ten of this method's conduction edges were within about 0.8 eV, as often high as low. MgO's was about 3 eV too low, and that of an oxide of Al and Ti 1.5 eV too high. So a change in the barrier for electrons between insulators was no better than predicting none.", "caveats": ["By our own rule, a cell is partly crystallised if its cations' strongest Bragg peak is over half a perfect crystal's. Glassy ones have 0.15 to 0.4 of it, and some lie between.", "The hybrid's gaps of these glasses can miss those of real films by about 2 eV either way. Silica's is 9.9 eV against a measured 8.9 (Afanas'ev and Stesmans, 2000), and MgO's barriers on GaN are 2.3 eV for holes and 0.1 for electrons, against a measured 1.2 and 2.8 (Supardan and colleagues, 2019)."], "against_photoemission": "This very pair wasn't compared. In the check's Al₂O₃ on 4H-SiC, the insulator's conduction edge over the channel's valence edge is 0.82 eV below one group's measured value, and the barrier for holes is 0.71 eV above one group's measured value. This design may miss by another amount.", "quench_ps": 13.8, "partly_crystallised": false, "strongest_bragg_peak_of_the_cations": 0.344, "barriers_ev": {"electrons": -0.239, "holes": 3.387}, "r2scan_gap_at_one_k_point_ev": 1.085, "largest_force_left_ev_angstrom": 0.059, "structure_from_learned_potential": {"lattice_angstrom": [[9.228, 5.328, 0.0], [-9.228, 5.328, 0.0], [0.0, 0.0, 44.98]], "sites_fractional": [["Si", 0.9997, 0.4967, 0.6111], ["Si", 0.1661, 0.8381, 0.6101], ["Si", 0.9972, 0.9995, 0.6103], ["Si", 0.1659, 0.332, 0.6094], ["Si", 0.3405, 0.6716, 0.6096], ["Si", 0.3341, 0.1683, 0.6102], ["Si", 0.4987, 0.4984, 0.6089], ["Si", 0.6679, 0.84, 0.6092], ["Si", 0.4956, 0.0019, 0.6079], ["Si", 0.6668, 0.3351, 0.6092], ["Si", 0.8357, 0.6695, 0.6112], ["Si", 0.8333, 0.1687, 0.6064], ["C", 0.1686, 0.6679, 0.5977], ["C", 0.3311, 0.0023, 0.5946], ["C", 0.1652, 0.1649, 0.5961], ["C", 0.3335, 0.501, 0.5957], ["C", 0.5019, 0.8367, 0.5943], ["C", 0.5003, 0.3347, 0.5948], ["C", 0.6663, 0.6689, 0.597], ["C", 0.8344, 0.0014, 0.5947], ["C", 0.6657, 0.1686, 0.5946], ["C", 0.8351, 0.5023, 0.5963], ["C", 0.9984, 0.8351, 0.5952], ["C", 0.0016, 0.3345, 0.5944], ["Si", 0.1668, 0.6668, 0.5544], ["Si", 0.3325, 0.0005, 0.5533], ["Si", 0.1661, 0.1656, 0.5538], ["Si", 0.3332, 0.5002, 0.5535], ["Si", 0.5002, 0.8337, 0.553], ["Si", 0.5, 0.3335, 0.5533], ["Si", 0.6668, 0.667, 0.554], ["Si", 0.8338, 0.9998, 0.553], ["Si", 0.6662, 0.1672, 0.553], ["Si", 0.8339, 0.5008, 0.554], ["Si", 0.9997, 0.8338, 0.5536], ["Si", 0.0006, 0.334, 0.5531], ["C", 0.1667, 0.5, 0.5394], ["C", 0.3333, 0.8333, 0.5394], ["C", 0.1667, 1.0, 0.5394], ["C", 0.3333, 0.3333, 0.5394], ["C", 0.5, 0.6667, 0.5394], ["C", 0.5, 0.1667, 0.5394], ["C", 0.6667, 0.5, 0.5394], ["C", 0.8333, 0.8333, 0.5394], ["C", 0.6667, 1.0, 0.5394], ["C", 0.8333, 0.3333, 0.5394], ["C", 0.0, 0.6667, 0.5394], ["C", 0.0, 0.1667, 0.5394], ["Si", 0.1667, 0.5, 0.4973], ["Si", 0.3333, 0.8333, 0.4973], ["Si", 0.1667, 1.0, 0.4973], ["Si", 0.3333, 0.3333, 0.4973], ["Si", 0.5, 0.6667, 0.4973], ["Si", 0.5, 0.1667, 0.4973], ["Si", 0.6667, 0.5, 0.4973], ["Si", 0.8333, 0.8333, 0.4973], ["Si", 0.6667, 1.0, 0.4973], ["Si", 0.8333, 0.3333, 0.4973], ["Si", 0.0, 0.6667, 0.4973], ["Si", 0.0, 0.1667, 0.4973], ["C", 0.1667, 0.6667, 0.4833], ["C", 0.3333, 0.0, 0.4833], ["C", 0.1667, 0.1667, 0.4833], ["C", 0.3333, 0.5, 0.4833], ["C", 0.5, 0.8333, 0.4833], ["C", 0.5, 0.3333, 0.4833], ["C", 0.6667, 0.6667, 0.4833], ["C", 0.8333, 0.0, 0.4833], ["C", 0.6667, 0.1667, 0.4833], ["C", 0.8333, 0.5, 0.4833], ["C", 0.0, 0.8333, 0.4833], ["C", 0.0, 0.3333, 0.4833], ["Si", 0.1667, 0.6667, 0.4413], ["Si", 0.3333, 0.0, 0.4413], ["Si", 0.1667, 0.1667, 0.4413], ["Si", 0.3333, 0.5, 0.4413], ["Si", 0.5, 0.8333, 0.4413], ["Si", 0.5, 0.3333, 0.4413], ["Si", 0.6667, 0.6667, 0.4413], ["Si", 0.8333, 0.0, 0.4413], ["Si", 0.6667, 0.1667, 0.4413], ["Si", 0.8333, 0.5, 0.4413], ["Si", 0.0, 0.8333, 0.4413], ["Si", 0.0, 0.3333, 0.4413], ["C", 1.0, 0.5, 0.4274], ["C", 0.1667, 0.8333, 0.4274], ["C", 0.0, 0.0, 0.4274], ["C", 0.1667, 0.3333, 0.4274], ["C", 0.3333, 0.6667, 0.4274], ["C", 0.3333, 0.1667, 0.4274], ["C", 0.5, 0.5, 0.4274], ["C", 0.6667, 0.8333, 0.4274], ["C", 0.5, 1.0, 0.4274], ["C", 0.6667, 0.3333, 0.4274], ["C", 0.8333, 0.6667, 0.4274], ["C", 0.8333, 0.1667, 0.4274], ["Si", 1.0, 0.5, 0.3853], ["Si", 0.1667, 0.8333, 0.3853], ["Si", 0.0, 0.0, 0.3853], ["Si", 0.1667, 0.3333, 0.3853], ["Si", 0.3333, 0.6667, 0.3853], ["Si", 0.3333, 0.1667, 0.3853], ["Si", 0.5, 0.5, 0.3853], ["Si", 0.6667, 0.8333, 0.3853], ["Si", 0.5, 1.0, 0.3853], ["Si", 0.6667, 0.3333, 0.3853], ["Si", 0.8333, 0.6667, 0.3853], ["Si", 0.8333, 0.1667, 0.3853], ["C", 0.1667, 0.6667, 0.3713], ["C", 0.3333, 0.0, 0.3713], ["C", 0.1667, 0.1667, 0.3713], ["C", 0.3333, 0.5, 0.3713], ["C", 0.5, 0.8333, 0.3713], ["C", 0.5, 0.3333, 0.3713], ["C", 0.6667, 0.6667, 0.3713], ["C", 0.8333, 0.0, 0.3713], ["C", 0.6667, 0.1667, 0.3713], ["C", 0.8333, 0.5, 0.3713], ["C", 0.0, 0.8333, 0.3713], ["C", 0.0, 0.3333, 0.3713], ["H", 0.1667, 0.6667, 0.3475], ["H", 0.3333, 0.0, 0.3475], ["H", 0.1667, 0.1667, 0.3475], ["H", 0.3333, 0.5, 0.3475], ["H", 0.5, 0.8333, 0.3475], ["H", 0.5, 0.3333, 0.3475], ["H", 0.6667, 0.6667, 0.3475], ["H", 0.8333, 0.0, 0.3475], ["H", 0.6667, 0.1667, 0.3475], ["H", 0.8333, 0.5, 0.3475], ["H", 0.0, 0.8333, 0.3475], ["H", 0.0, 0.3333, 0.3475], ["Si", 0.0042, 0.5049, 0.0005], ["Si", 0.164, 0.8361, 0.0012], ["Si", 0.0015, 0.9981, 0.9975], ["Si", 0.1623, 0.3338, 0.9986], ["Si", 0.3328, 0.6738, 0.9993], ["Si", 0.336, 0.177, 0.9978], ["Si", 0.5033, 0.5034, 0.0027], ["Si", 0.6675, 0.833, 0.0017], ["Si", 0.5032, 0.0006, 0.9992], ["Si", 0.6614, 0.331, 0.0004], ["Si", 0.8311, 0.6696, 0.0019], ["Si", 0.8337, 0.1722, 0.9994], ["C", 0.1672, 0.6707, 0.015], ["C", 0.3356, 0.0049, 0.0119], ["C", 0.1653, 0.1682, 0.0124], ["C", 0.3313, 0.5023, 0.0124], ["C", 0.5007, 0.8351, 0.0142], ["C", 0.5003, 0.3356, 0.0154], ["C", 0.667, 0.6692, 0.0165], ["C", 0.8357, 0.0042, 0.0123], ["C", 0.6665, 0.1672, 0.0141], ["C", 0.8323, 0.4998, 0.013], ["C", 0.999, 0.8352, 0.0152], ["C", 0.9993, 0.3358, 0.0141], ["Si", 0.1668, 0.6673, 0.0563], ["Si", 0.334, 0.0014, 0.055], ["Si", 0.1663, 0.1667, 0.0549], ["Si", 0.3322, 0.5001, 0.0554], ["Si", 0.4997, 0.8336, 0.056], ["Si", 0.4998, 0.3331, 0.0564], ["Si", 0.6669, 0.6672, 0.0572], ["Si", 0.8344, 0.0012, 0.0552], ["Si", 0.6666, 0.1665, 0.0559], ["Si", 0.8331, 0.4997, 0.0557], ["Si", 1.0, 0.8341, 0.0563], ["Si", 0.9998, 0.3334, 0.0559], ["C", 0.1667, 0.5, 0.0699], ["C", 0.3333, 0.8333, 0.0699], ["C", 0.1667, 1.0, 0.0699], ["C", 0.3333, 0.3333, 0.0699], ["C", 0.5, 0.6667, 0.0699], ["C", 0.5, 0.1667, 0.0699], ["C", 0.6667, 0.5, 0.0699], ["C", 0.8333, 0.8333, 0.0699], ["C", 0.6667, 1.0, 0.0699], ["C", 0.8333, 0.3333, 0.0699], ["C", 0.0, 0.6667, 0.0699], ["C", 0.0, 0.1667, 0.0699], ["Si", 0.1667, 0.5, 0.112], ["Si", 0.3333, 0.8333, 0.112], ["Si", 0.1667, 1.0, 0.112], ["Si", 0.3333, 0.3333, 0.112], ["Si", 0.5, 0.6667, 0.112], ["Si", 0.5, 0.1667, 0.112], ["Si", 0.6667, 0.5, 0.112], ["Si", 0.8333, 0.8333, 0.112], ["Si", 0.6667, 1.0, 0.112], ["Si", 0.8333, 0.3333, 0.112], ["Si", 0.0, 0.6667, 0.112], ["Si", 0.0, 0.1667, 0.112], ["C", 0.1667, 0.6667, 0.126], ["C", 0.3333, 0.0, 0.126], ["C", 0.1667, 0.1667, 0.126], ["C", 0.3333, 0.5, 0.126], ["C", 0.5, 0.8333, 0.126], ["C", 0.5, 0.3333, 0.126], ["C", 0.6667, 0.6667, 0.126], ["C", 0.8333, 0.0, 0.126], ["C", 0.6667, 0.1667, 0.126], ["C", 0.8333, 0.5, 0.126], ["C", 0.0, 0.8333, 0.126], ["C", 0.0, 0.3333, 0.126], ["Si", 0.1667, 0.6667, 0.1679], ["Si", 0.3333, 0.0, 0.1679], ["Si", 0.1667, 0.1667, 0.1679], ["Si", 0.3333, 0.5, 0.1679], ["Si", 0.5, 0.8333, 0.1679], ["Si", 0.5, 0.3333, 0.1679], ["Si", 0.6667, 0.6667, 0.1679], ["Si", 0.8333, 0.0, 0.1679], ["Si", 0.6667, 0.1667, 0.1679], ["Si", 0.8333, 0.5, 0.1679], ["Si", 0.0, 0.8333, 0.1679], ["Si", 0.0, 0.3333, 0.1679], ["C", 1.0, 0.5, 0.1818], ["C", 0.1667, 0.8333, 0.1818], ["C", 0.0, 0.0, 0.1818], ["C", 0.1667, 0.3333, 0.1818], ["C", 0.3333, 0.6667, 0.1818], ["C", 0.3333, 0.1667, 0.1818], ["C", 0.5, 0.5, 0.1818], ["C", 0.6667, 0.8333, 0.1818], ["C", 0.5, 1.0, 0.1818], ["C", 0.6667, 0.3333, 0.1818], ["C", 0.8333, 0.6667, 0.1818], ["C", 0.8333, 0.1667, 0.1818], ["Si", 1.0, 0.5, 0.2239], ["Si", 0.1667, 0.8333, 0.2239], ["Si", 0.0, 0.0, 0.2239], ["Si", 0.1667, 0.3333, 0.2239], ["Si", 0.3333, 0.6667, 0.2239], ["Si", 0.3333, 0.1667, 0.2239], ["Si", 0.5, 0.5, 0.2239], ["Si", 0.6667, 0.8333, 0.2239], ["Si", 0.5, 1.0, 0.2239], ["Si", 0.6667, 0.3333, 0.2239], ["Si", 0.8333, 0.6667, 0.2239], ["Si", 0.8333, 0.1667, 0.2239], ["C", 0.1667, 0.6667, 0.2379], ["C", 0.3333, 0.0, 0.2379], ["C", 0.1667, 0.1667, 0.2379], ["C", 0.3333, 0.5, 0.2379], ["C", 0.5, 0.8333, 0.2379], ["C", 0.5, 0.3333, 0.2379], ["C", 0.6667, 0.6667, 0.2379], ["C", 0.8333, 0.0, 0.2379], ["C", 0.6667, 0.1667, 0.2379], ["C", 0.8333, 0.5, 0.2379], ["C", 0.0, 0.8333, 0.2379], ["C", 0.0, 0.3333, 0.2379], ["H", 0.1667, 0.6667, 0.2617], ["H", 0.3333, 0.0, 0.2617], ["H", 0.1667, 0.1667, 0.2617], ["H", 0.3333, 0.5, 0.2617], ["H", 0.5, 0.8333, 0.2617], ["H", 0.5, 0.3333, 0.2617], ["H", 0.6667, 0.6667, 0.2617], ["H", 0.8333, 0.0, 0.2617], ["H", 0.6667, 0.1667, 0.2617], ["H", 0.8333, 0.5, 0.2617], ["H", 0.0, 0.8333, 0.2617], ["H", 0.0, 0.3333, 0.2617], ["O", 0.8335, 0.1651, 0.6429], ["O", 0.7133, 0.5021, 0.7445], ["O", 0.2808, 0.4601, 0.6966], ["O", 0.4872, 0.6225, 0.8106], ["O", 0.3548, 0.6495, 0.8664], ["O", 0.0101, 0.6048, 0.8035], ["Nb", 0.7885, 0.3854, 0.7348], ["Al", 0.6747, 0.1861, 0.9412], ["O", 0.1574, 0.7391, 0.7594], ["Al", 0.0022, 0.8324, 0.6637], ["O", 0.601, 0.8983, 0.803], ["O", 0.8254, 0.6828, 0.966], ["Al", 0.8345, 0.5224, 0.9133], ["O", 0.811, 0.3808, 0.6952], ["O", 0.0095, 0.9771, 0.875], ["O", 0.962, 0.2226, 0.6906], ["O", 0.298, 0.0525, 0.7382], ["Al", 0.9775, 0.8114, 0.9444], ["O", 0.6451, 0.1969, 0.7455], ["Nb", 0.4735, 0.7206, 0.7733], ["O", 0.484, 0.3204, 0.7018], ["O", 0.8292, 0.5869, 0.8764], ["O", 0.3048, 0.8059, 0.9154], ["Al", 0.1643, 0.686, 0.9436], ["O", 0.8271, 0.7846, 0.9144], ["Al", 0.556, 0.4986, 0.732], ["O", 0.8293, 0.354, 0.9207], ["O", 0.5779, 0.6621, 0.7528], ["O", 0.6731, 0.8683, 0.6461], ["O", 0.6688, 0.5058, 0.9242], ["Al", 0.8315, 0.027, 0.669], ["O", 0.0035, 0.974, 0.9619], ["O", 0.3831, 0.3708, 0.7489], ["O", 0.5906, 0.5968, 0.6986], ["O", 0.4206, 0.457, 0.9195], ["O", 0.2145, 0.3015, 0.8727], ["O", 0.1994, 0.9685, 0.8068], ["O", 0.0517, 0.8208, 0.7012], ["O", 0.8301, 0.9332, 0.7028], ["Nb", 0.3632, 0.4762, 0.8827], ["Nb", 0.5332, 0.1558, 0.8777], ["Al", 0.6598, 0.9303, 0.7192], ["O", 0.5291, 0.5099, 0.967], ["O", 0.6373, 0.3066, 0.964], ["O", 0.507, 0.4888, 0.8589], ["Nb", 0.13, 0.8744, 0.7385], ["O", 0.8494, 0.6876, 0.6471], ["Al", 0.034, 0.1549, 0.8727], ["O", 0.7948, 0.2137, 0.7987], ["O", 0.5388, 0.7504, 0.9162], ["O", 0.9848, 0.2053, 0.9069], ["O", 0.5291, 0.005, 0.9626], ["O", 0.6575, 0.3317, 0.6455], ["Al", 0.8803, 0.3144, 0.6685], ["Nb", 0.6381, 0.6713, 0.9361], ["O", 0.169, 0.3292, 0.645], ["O", 0.7937, 0.0516, 0.7483], ["Nb", 0.9705, 0.0758, 0.7346], ["Al", 0.2263, 0.6825, 0.8861], ["O", 0.1545, 0.8511, 0.6454], ["Al", 0.5106, 0.4718, 0.8197], ["O", 0.4924, 0.1158, 0.7972], ["O", 0.1551, 0.7481, 0.8595], ["O", 0.937, 0.4163, 0.843], ["O", 0.1419, 0.821, 0.9649], ["O", 0.1601, 0.1627, 0.7055], ["O", 0.2866, 0.5659, 0.7633], ["Al", 0.2485, 0.3694, 0.7772], ["O", 0.4935, 0.4839, 0.6464], ["Nb", 0.5212, 0.8094, 0.8407], ["O", 0.9943, 0.9279, 0.7527], ["Nb", 0.0089, 0.3453, 0.9329], ["O", 0.6905, 0.8091, 0.8571], ["O", 0.9877, 0.4668, 0.6465], ["O", 0.9749, 0.9867, 0.6482], ["O", 0.3252, 0.7658, 0.8114], ["O", 0.4806, 0.9929, 0.6434], ["O", 0.326, 0.7003, 0.9635], ["Al", 0.3289, 0.2203, 0.7238], ["O", 0.0295, 0.5164, 0.9642], ["O", 0.518, 0.959, 0.8575], ["O", 0.3497, 0.1867, 0.6461], ["O", 0.0993, 0.2201, 0.7595], ["O", 0.6607, 0.8123, 0.9658], ["Nb", 0.8359, 0.5123, 0.8375], ["O", 0.9556, 0.1576, 0.8405], ["Al", 0.485, 0.88, 0.9299], ["Nb", 0.1627, 0.7852, 0.8191], ["O", 0.527, 0.896, 0.7504], ["O", 0.3835, 0.131, 0.8523], ["O", 0.6799, 0.3122, 0.8606], ["O", 0.4962, 0.2301, 0.9114], ["O", 0.1176, 0.4069, 0.7989], ["Al", 0.5354, 0.8995, 0.6652], ["O", 0.9671, 0.4452, 0.7512], ["O", 0.133, 0.3314, 0.9622], ["O", 0.9163, 0.741, 0.8342], ["O", 0.673, 0.4694, 0.814], ["O", 0.3531, 0.2135, 0.9629], ["Al", 0.5065, 0.3235, 0.663], ["O", 0.3822, 0.6896, 0.6458], ["O", 0.3522, 0.311, 0.806], ["O", 0.4974, 0.7815, 0.697], ["O", 0.6006, 0.0559, 0.911], ["O", 0.6746, 0.0381, 0.6879], ["Al", 0.1099, 0.5502, 0.7756], ["Nb", 0.8558, 0.7971, 0.8689], ["Al", 0.3533, 0.1412, 0.8141], ["O", 0.1427, 0.5227, 0.9102], ["Al", 0.1461, 0.2894, 0.6821], ["O", 0.8308, 0.1955, 0.9624], ["Nb", 0.444, 0.5965, 0.6782], ["Al", 0.9597, 0.2925, 0.82], ["O", 0.0052, 0.6786, 0.9226], ["Nb", 0.6299, 0.0853, 0.7796], ["Al", 0.5003, 0.3491, 0.941]]}, "structure_after_r2scan": {"lattice_angstrom": [[9.228, 5.328, 0.0], [-9.228, 5.328, 0.0], [0.0, 0.0, 44.98]], "sites_fractional": [["Si", 0.9992, 0.4947, 0.6108], ["Si", 0.1662, 0.8357, 0.6099], ["Si", 0.9971, 0.9973, 0.6098], ["Si", 0.165, 0.3292, 0.6093], ["Si", 0.3402, 0.6685, 0.6097], ["Si", 0.3327, 0.1651, 0.6096], ["Si", 0.4982, 0.4956, 0.6084], ["Si", 0.668, 0.8367, 0.6087], ["Si", 0.4957, 0.9987, 0.6085], ["Si", 0.6662, 0.3326, 0.6089], ["Si", 0.8351, 0.6666, 0.6107], ["Si", 0.8318, 0.1655, 0.6063], ["C", 0.1685, 0.6659, 0.5979], ["C", 0.3315, 0.9998, 0.5949], ["C", 0.1647, 0.163, 0.5959], ["C", 0.3326, 0.4983, 0.5958], ["C", 0.5014, 0.834, 0.5945], ["C", 0.4994, 0.3321, 0.5946], ["C", 0.6659, 0.6661, 0.5969], ["C", 0.8341, 0.9993, 0.5946], ["C", 0.6647, 0.1658, 0.5948], ["C", 0.8346, 0.5, 0.5962], ["C", 0.9984, 0.8328, 0.5951], ["C", 0.0007, 0.3319, 0.5946], ["Si", 0.167, 0.6664, 0.5543], ["Si", 0.3327, 0.0001, 0.5533], ["Si", 0.1659, 0.1652, 0.5536], ["Si", 0.333, 0.4997, 0.5535], ["Si", 0.5001, 0.8333, 0.553], ["Si", 0.4998, 0.333, 0.5531], ["Si", 0.6666, 0.6665, 0.5538], ["Si", 0.8338, 0.9996, 0.5529], ["Si", 0.6659, 0.1666, 0.553], ["Si", 0.8339, 0.5003, 0.5539], ["Si", 0.9998, 0.8335, 0.5535], ["Si", 0.0004, 0.3335, 0.5531], ["C", 0.1667, 0.5, 0.5394], ["C", 0.3333, 0.8333, 0.5394], ["C", 0.1667, 1.0, 0.5394], ["C", 0.3333, 0.3333, 0.5394], ["C", 0.5, 0.6667, 0.5394], ["C", 0.5, 0.1667, 0.5394], ["C", 0.6667, 0.5, 0.5394], ["C", 0.8333, 0.8333, 0.5394], ["C", 0.6667, 1.0, 0.5394], ["C", 0.8333, 0.3333, 0.5394], ["C", 0.0, 0.6667, 0.5394], ["C", 0.0, 0.1667, 0.5394], ["Si", 0.1667, 0.5, 0.4973], ["Si", 0.3333, 0.8333, 0.4973], ["Si", 0.1667, 1.0, 0.4973], ["Si", 0.3333, 0.3333, 0.4973], ["Si", 0.5, 0.6667, 0.4973], ["Si", 0.5, 0.1667, 0.4973], ["Si", 0.6667, 0.5, 0.4973], ["Si", 0.8333, 0.8333, 0.4973], ["Si", 0.6667, 1.0, 0.4973], ["Si", 0.8333, 0.3333, 0.4973], ["Si", 0.0, 0.6667, 0.4973], ["Si", 0.0, 0.1667, 0.4973], ["C", 0.1667, 0.6667, 0.4833], ["C", 0.3333, 0.0, 0.4833], ["C", 0.1667, 0.1667, 0.4833], ["C", 0.3333, 0.5, 0.4833], ["C", 0.5, 0.8333, 0.4833], ["C", 0.5, 0.3333, 0.4833], ["C", 0.6667, 0.6667, 0.4833], ["C", 0.8333, 0.0, 0.4833], ["C", 0.6667, 0.1667, 0.4833], ["C", 0.8333, 0.5, 0.4833], ["C", 0.0, 0.8333, 0.4833], ["C", 0.0, 0.3333, 0.4833], ["Si", 0.1667, 0.6667, 0.4413], ["Si", 0.3333, 0.0, 0.4413], ["Si", 0.1667, 0.1667, 0.4413], ["Si", 0.3333, 0.5, 0.4413], ["Si", 0.5, 0.8333, 0.4413], ["Si", 0.5, 0.3333, 0.4413], ["Si", 0.6667, 0.6667, 0.4413], ["Si", 0.8333, 0.0, 0.4413], ["Si", 0.6667, 0.1667, 0.4413], ["Si", 0.8333, 0.5, 0.4413], ["Si", 0.0, 0.8333, 0.4413], ["Si", 0.0, 0.3333, 0.4413], ["C", 1.0, 0.5, 0.4274], ["C", 0.1667, 0.8333, 0.4274], ["C", 0.0, 0.0, 0.4274], ["C", 0.1667, 0.3333, 0.4274], ["C", 0.3333, 0.6667, 0.4274], ["C", 0.3333, 0.1667, 0.4274], ["C", 0.5, 0.5, 0.4274], ["C", 0.6667, 0.8333, 0.4274], ["C", 0.5, 1.0, 0.4274], ["C", 0.6667, 0.3333, 0.4274], ["C", 0.8333, 0.6667, 0.4274], ["C", 0.8333, 0.1667, 0.4274], ["Si", 1.0, 0.5, 0.3853], ["Si", 0.1667, 0.8333, 0.3853], ["Si", 0.0, 0.0, 0.3853], ["Si", 0.1667, 0.3333, 0.3853], ["Si", 0.3333, 0.6667, 0.3853], ["Si", 0.3333, 0.1667, 0.3853], ["Si", 0.5, 0.5, 0.3853], ["Si", 0.6667, 0.8333, 0.3853], ["Si", 0.5, 1.0, 0.3853], ["Si", 0.6667, 0.3333, 0.3853], ["Si", 0.8333, 0.6667, 0.3853], ["Si", 0.8333, 0.1667, 0.3853], ["C", 0.1667, 0.6667, 0.3713], ["C", 0.3333, 0.0, 0.3713], ["C", 0.1667, 0.1667, 0.3713], ["C", 0.3333, 0.5, 0.3713], ["C", 0.5, 0.8333, 0.3713], ["C", 0.5, 0.3333, 0.3713], ["C", 0.6667, 0.6667, 0.3713], ["C", 0.8333, 0.0, 0.3713], ["C", 0.6667, 0.1667, 0.3713], ["C", 0.8333, 0.5, 0.3713], ["C", 0.0, 0.8333, 0.3713], ["C", 0.0, 0.3333, 0.3713], ["H", 0.1667, 0.6667, 0.3475], ["H", 0.3333, 0.0, 0.3475], ["H", 0.1667, 0.1667, 0.3475], ["H", 0.3333, 0.5, 0.3475], ["H", 0.5, 0.8333, 0.3475], ["H", 0.5, 0.3333, 0.3475], ["H", 0.6667, 0.6667, 0.3475], ["H", 0.8333, 0.0, 0.3475], ["H", 0.6667, 0.1667, 0.3475], ["H", 0.8333, 0.5, 0.3475], ["H", 0.0, 0.8333, 0.3475], ["H", 0.0, 0.3333, 0.3475], ["Si", 0.0046, 0.5019, 0.0005], ["Si", 0.1646, 0.8332, 0.0012], ["Si", 0.0019, 0.9959, 0.9975], ["Si", 0.161, 0.3302, 0.999], ["Si", 0.3344, 0.6726, 0.9995], ["Si", 0.336, 0.1725, 0.9982], ["Si", 0.5016, 0.5006, 0.0016], ["Si", 0.6672, 0.8326, 0.0016], ["Si", 0.5019, 0.9995, 0.9998], ["Si", 0.6627, 0.3302, 0.0007], ["Si", 0.8315, 0.6674, 0.0023], ["Si", 0.8321, 0.1693, 0.9994], ["C", 0.168, 0.6685, 0.0147], ["C", 0.3342, 0.0018, 0.0124], ["C", 0.1656, 0.1659, 0.0123], ["C", 0.3311, 0.5005, 0.0119], ["C", 0.5011, 0.8341, 0.0143], ["C", 0.5003, 0.3347, 0.015], ["C", 0.6657, 0.6669, 0.0157], ["C", 0.836, 0.0023, 0.0121], ["C", 0.666, 0.1658, 0.0143], ["C", 0.8335, 0.4988, 0.013], ["C", 0.9995, 0.8331, 0.0151], ["C", 0.9984, 0.333, 0.0141], ["Si", 0.1669, 0.6669, 0.0563], ["Si", 0.3336, 0.0007, 0.0553], ["Si", 0.1661, 0.1661, 0.055], ["Si", 0.3324, 0.4998, 0.0553], ["Si", 0.4999, 0.8334, 0.0561], ["Si", 0.4998, 0.3333, 0.0563], ["Si", 0.6664, 0.6666, 0.0569], ["Si", 0.8345, 0.0009, 0.0552], ["Si", 0.6665, 0.1662, 0.056], ["Si", 0.8334, 0.4995, 0.0558], ["Si", 0.0001, 0.8337, 0.0563], ["Si", 0.9994, 0.3328, 0.0559], ["C", 0.1667, 0.5, 0.0699], ["C", 0.3333, 0.8333, 0.0699], ["C", 0.1667, 1.0, 0.0699], ["C", 0.3333, 0.3333, 0.0699], ["C", 0.5, 0.6667, 0.0699], ["C", 0.5, 0.1667, 0.0699], ["C", 0.6667, 0.5, 0.0699], ["C", 0.8333, 0.8333, 0.0699], ["C", 0.6667, 1.0, 0.0699], ["C", 0.8333, 0.3333, 0.0699], ["C", 0.0, 0.6667, 0.0699], ["C", 0.0, 0.1667, 0.0699], ["Si", 0.1667, 0.5, 0.112], ["Si", 0.3333, 0.8333, 0.112], ["Si", 0.1667, 1.0, 0.112], ["Si", 0.3333, 0.3333, 0.112], ["Si", 0.5, 0.6667, 0.112], ["Si", 0.5, 0.1667, 0.112], ["Si", 0.6667, 0.5, 0.112], ["Si", 0.8333, 0.8333, 0.112], ["Si", 0.6667, 1.0, 0.112], ["Si", 0.8333, 0.3333, 0.112], ["Si", 0.0, 0.6667, 0.112], ["Si", 0.0, 0.1667, 0.112], ["C", 0.1667, 0.6667, 0.126], ["C", 0.3333, 0.0, 0.126], ["C", 0.1667, 0.1667, 0.126], ["C", 0.3333, 0.5, 0.126], ["C", 0.5, 0.8333, 0.126], ["C", 0.5, 0.3333, 0.126], ["C", 0.6667, 0.6667, 0.126], ["C", 0.8333, 0.0, 0.126], ["C", 0.6667, 0.1667, 0.126], ["C", 0.8333, 0.5, 0.126], ["C", 0.0, 0.8333, 0.126], ["C", 0.0, 0.3333, 0.126], ["Si", 0.1667, 0.6667, 0.1679], ["Si", 0.3333, 0.0, 0.1679], ["Si", 0.1667, 0.1667, 0.1679], ["Si", 0.3333, 0.5, 0.1679], ["Si", 0.5, 0.8333, 0.1679], ["Si", 0.5, 0.3333, 0.1679], ["Si", 0.6667, 0.6667, 0.1679], ["Si", 0.8333, 0.0, 0.1679], ["Si", 0.6667, 0.1667, 0.1679], ["Si", 0.8333, 0.5, 0.1679], ["Si", 0.0, 0.8333, 0.1679], ["Si", 0.0, 0.3333, 0.1679], ["C", 1.0, 0.5, 0.1818], ["C", 0.1667, 0.8333, 0.1818], ["C", 0.0, 0.0, 0.1818], ["C", 0.1667, 0.3333, 0.1818], ["C", 0.3333, 0.6667, 0.1818], ["C", 0.3333, 0.1667, 0.1818], ["C", 0.5, 0.5, 0.1818], ["C", 0.6667, 0.8333, 0.1818], ["C", 0.5, 1.0, 0.1818], ["C", 0.6667, 0.3333, 0.1818], ["C", 0.8333, 0.6667, 0.1818], ["C", 0.8333, 0.1667, 0.1818], ["Si", 1.0, 0.5, 0.2239], ["Si", 0.1667, 0.8333, 0.2239], ["Si", 0.0, 0.0, 0.2239], ["Si", 0.1667, 0.3333, 0.2239], ["Si", 0.3333, 0.6667, 0.2239], ["Si", 0.3333, 0.1667, 0.2239], ["Si", 0.5, 0.5, 0.2239], ["Si", 0.6667, 0.8333, 0.2239], ["Si", 0.5, 1.0, 0.2239], ["Si", 0.6667, 0.3333, 0.2239], ["Si", 0.8333, 0.6667, 0.2239], ["Si", 0.8333, 0.1667, 0.2239], ["C", 0.1667, 0.6667, 0.2379], ["C", 0.3333, 0.0, 0.2379], ["C", 0.1667, 0.1667, 0.2379], ["C", 0.3333, 0.5, 0.2379], ["C", 0.5, 0.8333, 0.2379], ["C", 0.5, 0.3333, 0.2379], ["C", 0.6667, 0.6667, 0.2379], ["C", 0.8333, 0.0, 0.2379], ["C", 0.6667, 0.1667, 0.2379], ["C", 0.8333, 0.5, 0.2379], ["C", 0.0, 0.8333, 0.2379], ["C", 0.0, 0.3333, 0.2379], ["H", 0.1667, 0.6667, 0.2617], ["H", 0.3333, 0.0, 0.2617], ["H", 0.1667, 0.1667, 0.2617], ["H", 0.3333, 0.5, 0.2617], ["H", 0.5, 0.8333, 0.2617], ["H", 0.5, 0.3333, 0.2617], ["H", 0.6667, 0.6667, 0.2617], ["H", 0.8333, 0.0, 0.2617], ["H", 0.6667, 0.1667, 0.2617], ["H", 0.8333, 0.5, 0.2617], ["H", 0.0, 0.8333, 0.2617], ["H", 0.0, 0.3333, 0.2617], ["O", 0.8303, 0.1593, 0.6429], ["O", 0.6996, 0.4613, 0.7443], ["O", 0.2768, 0.4368, 0.6972], ["O", 0.4907, 0.594, 0.8116], ["O", 0.3611, 0.625, 0.8671], ["O", 0.0123, 0.5751, 0.8036], ["Nb", 0.781, 0.3507, 0.7344], ["Al", 0.6588, 0.1733, 0.9405], ["O", 0.1566, 0.707, 0.7592], ["Al", 0.0003, 0.8261, 0.6631], ["O", 0.6037, 0.8687, 0.8034], ["O", 0.8263, 0.6801, 0.9659], ["Al", 0.8316, 0.5101, 0.9146], ["O", 0.805, 0.3582, 0.6949], ["O", 0.0163, 0.9595, 0.8742], ["O", 0.9609, 0.212, 0.6894], ["O", 0.2904, 0.0212, 0.7365], ["Al", 0.983, 0.8075, 0.9449], ["O", 0.643, 0.1582, 0.7448], ["Nb", 0.4715, 0.6884, 0.7742], ["O", 0.4757, 0.2978, 0.7014], ["O", 0.8289, 0.564, 0.8767], ["O", 0.3068, 0.7912, 0.9149], ["Al", 0.1625, 0.6763, 0.9433], ["O", 0.8346, 0.7785, 0.914], ["Al", 0.5451, 0.4632, 0.7309], ["O", 0.8285, 0.3434, 0.9206], ["O", 0.5709, 0.6251, 0.7536], ["O", 0.6752, 0.8632, 0.6457], ["O", 0.6623, 0.498, 0.9231], ["Al", 0.8304, 0.0204, 0.6686], ["O", 0.0042, 0.9687, 0.9619], ["O", 0.3738, 0.3367, 0.7489], ["O", 0.5805, 0.5739, 0.6991], ["O", 0.3817, 0.3787, 0.9173], ["O", 0.1991, 0.2815, 0.8661], ["O", 0.204, 0.9397, 0.8084], ["O", 0.0473, 0.7964, 0.7003], ["O", 0.8355, 0.9198, 0.7018], ["Nb", 0.3548, 0.437, 0.882], ["Nb", 0.5435, 0.1251, 0.8791], ["Al", 0.6559, 0.9078, 0.7191], ["O", 0.5227, 0.5053, 0.965], ["O", 0.6423, 0.3087, 0.9644], ["O", 0.5027, 0.4503, 0.8595], ["Nb", 0.1269, 0.8398, 0.7374], ["O", 0.8478, 0.6828, 0.6467], ["Al", 0.0245, 0.132, 0.8727], ["O", 0.7929, 0.1872, 0.7982], ["O", 0.5281, 0.7155, 0.9174], ["O", 0.9873, 0.1928, 0.9068], ["O", 0.5233, 0.0008, 0.963], ["O", 0.6548, 0.3279, 0.6451], ["Al", 0.8902, 0.311, 0.6676], ["Nb", 0.6528, 0.6714, 0.9372], ["O", 0.1677, 0.3242, 0.6452], ["O", 0.79, 0.0129, 0.7495], ["Nb", 0.9664, 0.0351, 0.7357], ["Al", 0.2356, 0.6614, 0.8867], ["O", 0.1543, 0.8483, 0.6454], ["Al", 0.5123, 0.4417, 0.8204], ["O", 0.4926, 0.0848, 0.798], ["O", 0.1579, 0.7176, 0.8594], ["O", 0.941, 0.39, 0.8434], ["O", 0.1437, 0.8148, 0.9646], ["O", 0.15, 0.1366, 0.7051], ["O", 0.2836, 0.5328, 0.7644], ["Al", 0.2433, 0.3326, 0.7776], ["O", 0.4908, 0.4762, 0.6462], ["Nb", 0.5269, 0.7802, 0.8415], ["O", 0.9878, 0.8844, 0.7531], ["Nb", 0.003, 0.3287, 0.9334], ["O", 0.696, 0.7774, 0.8573], ["O", 0.9892, 0.4661, 0.6465], ["O", 0.9755, 0.9832, 0.648], ["O", 0.3293, 0.736, 0.8118], ["O", 0.4824, 0.9849, 0.6441], ["O", 0.3332, 0.7021, 0.9632], ["Al", 0.3192, 0.1899, 0.7229], ["O", 0.0321, 0.5104, 0.9641], ["O", 0.5284, 0.9328, 0.8579], ["O", 0.3448, 0.1801, 0.6457], ["O", 0.0963, 0.1775, 0.7608], ["O", 0.6584, 0.8145, 0.9651], ["Nb", 0.841, 0.4867, 0.8382], ["O", 0.9284, 0.1174, 0.8418], ["Al", 0.4799, 0.8544, 0.9339], ["Nb", 0.1665, 0.7548, 0.8191], ["O", 0.5234, 0.8634, 0.7511], ["O", 0.3915, 0.1016, 0.8546], ["O", 0.686, 0.2795, 0.861], ["O", 0.5259, 0.2095, 0.9152], ["O", 0.1097, 0.368, 0.7986], ["Al", 0.5329, 0.8832, 0.6647], ["O", 0.9606, 0.4136, 0.7509], ["O", 0.1297, 0.321, 0.9625], ["O", 0.9269, 0.7165, 0.8343], ["O", 0.6783, 0.4432, 0.8151], ["O", 0.3546, 0.1993, 0.9631], ["Al", 0.5026, 0.3133, 0.6623], ["O", 0.3843, 0.6831, 0.6463], ["O", 0.3558, 0.2799, 0.8066], ["O", 0.4965, 0.7639, 0.6969], ["O", 0.6053, 0.0253, 0.9121], ["O", 0.6727, 0.0189, 0.6887], ["Al", 0.1049, 0.5153, 0.7753], ["Nb", 0.867, 0.777, 0.8684], ["Al", 0.357, 0.1115, 0.8162], ["O", 0.1401, 0.5071, 0.911], ["Al", 0.1419, 0.2681, 0.6815], ["O", 0.8264, 0.189, 0.9623], ["Nb", 0.4362, 0.577, 0.6781], ["Al", 0.9533, 0.2592, 0.8205], ["O", 0.002, 0.6689, 0.9231], ["Nb", 0.6283, 0.0528, 0.7801], ["Al", 0.4983, 0.3328, 0.9409]]}, "definitions": "The barrier for holes is the channel's valence edge less the insulator's, and that for electrons is the insulator's conduction edge less the channel's. By our own rule, the glass's valence edge passes over one filled level for every 20 anions, which in oxides usually puts it 0.2 to 0.7 eV under the highest, and with nitrogen can put it further. Its conduction edge passes over up to as many empty levels that are spread over fewer than ten atoms.", "run_times": ["r²SCAN and HSE06 on the channel's crystal (8 atoms): 8 s on 16 vCPUs (Intel Xeon).", "melt, quench and vibrations of the glass with PET-MAD, 6 runs (110 atoms): 2,192 to 2,591 s each on 4 vCPUs (AMD EPYC).", "r²SCAN relaxation of the glass in the DFT code, 6 runs (110 atoms): 240 to 604 s each on 16 vCPUs (AMD EPYC, Intel Xeon).", "levels of the glass in the DFT code, once with HSE06 and twice with dielectric-dependent PBE0, 6 runs (110 atoms): 267 to 481 s each on 16 vCPUs (AMD EPYC, Intel Xeon).", "melt and quench of the insulator on the channel with PET-MAD, 10 runs (284 atoms): 1,084 to 2,249 s each on 16 vCPUs (AMD EPYC).", "r²SCAN relaxation of the stack in the DFT code, 10 runs (380 atoms): 243 to 581 s each on 16 vCPUs (Intel Xeon)."]}